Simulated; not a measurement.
{"formula": "Ba2BiFeS5", "space_group": "Pnma", "property": "lattice thermal conductivity", "of": {"temperature_K": 600}, "method": {"name": "the phonons' Boltzmann equation with three-phonon, four-phonon and isotope scattering but none by spins, and wave-like tunnelling between branches, on forces from r²SCAN+rVV10", "program": "The DFT code, phono3py 4.13 and FourPhonon 1.3, with our own scripts for the force constants", "known_error": "In our test of r²SCAN near 300 K on 7 crystals with such strongly damped phonons, it was typically a factor of 1.4 from the measured value, and mostly too low. None of those was a metal or a magnet, or held hydrogen."}, "notes": ["The conductivity is a mean over directions, for the perfect lattice as it is at 0 K, whether or not that survives to this temperature.", "The strongest bonds set the cubic forces' share, which says little of a loosely held atom.", "The carriers' medians are weighted by the heat that each mode carries, and that of the free path needn't be the product of the other two. These medians follow whichever modes still carry the heat, so more scattering can raise them.", "Branches are counted from the lowest at each wavevector.", "The phonons' mesh has 125 wavevectors, and a listed mode's share of the heat is that of all its equivalent wavevectors together. The modes nearest Γ also stand for the longer waves that the mesh misses, so their shares, and those of the lowest frequencies, depend on the mesh.", "Tunnelling between branches is in the conductivity, and is left out of the shares of the heat and of the medians.", "The heat capacity and the diffusivity too are the vibrations' alone.", "Wavevectors q are in the reciprocal axes of the conventional cell.", "The vibrations are calculated without spin–orbit coupling, which can shift them with such heavy atoms.", "The remaining notes are on the crystal's structure and ground state.", "Without a U, the gap in r²SCAN+rVV10 of a compound with moments on an open d shell can be several times too narrow.", "r²SCAN+rVV10 can choose the wrong magnetic order, or give one to a crystal that really has none."], "caution": "Some of these results are doubtful; see the notes after them.", "values": {"conductivity_W_per_m_K": 0.79, "conductivity_by_axis_W_per_m_K": {"a": 0.77, "b": 0.92, "c": 0.67}, "isotopically_pure_conductivity_W_per_m_K": 0.79, "conductivity_in_100_nm_grains_W_per_m_K": 0.66, "conductivity_by_axis_within_one_100_nm_grain_W_per_m_K": {"a": 0.63, "b": 0.76, "c": 0.58}, "frequency_below_which_heat_is_carried_in_100_nm_grains_cm-1": {"50%": 32, "90%": 81}, "percent_of_heat_by_the_lowest_three_branches_in_100_nm_grains": 69, "lattice_thermal_diffusivity_mm2_per_s": 0.51, "isochoric_heat_capacity_MJ_per_m3_K": 1.54, "heat_carriers": {"median_free_path_nm": 16, "median_speed_km_per_s": 1.9, "median_lifetime_ps": 8.5, "percent_of_heat_capacity_that_carries_half_the_heat": 0.57}, "frequency_below_which_heat_is_carried_cm-1": {"50%": 29, "90%": 73}, "percent_of_heat_by_frequency_cm-1": {"0 to 20": 19, "20 to 30": 34, "30 to 40": 21, "40 to 50": 9, "50 to 60": 4, "60 to 70": 2, "70 to 80": 2, "80 to 90": 2, "90 to 100": 2, "over 100": 4}, "percent_of_heat_by_branch": {"1": 30, "2": 18, "3": 27, "4": 3, "5": 4, "6": 1, "7 to 108": 17}, "modes_that_carry_the_most_heat": [{"branch": 3, "at": "q = (0, 1/5, 0)", "equivalent_wavevectors": 2, "frequency_cm-1": 28, "speed_km_per_s": 3.6, "lifetime_ps": 20, "percent_of_heat": 5.9}, {"branch": 3, "at": "q = (1/5, 1/5, 0)", "equivalent_wavevectors": 4, "frequency_cm-1": 33, "speed_km_per_s": 3.3, "lifetime_ps": 10, "percent_of_heat": 4.2}, {"branch": 3, "at": "q = (1/5, 0, 0)", "equivalent_wavevectors": 2, "frequency_cm-1": 21, "speed_km_per_s": 3.7, "lifetime_ps": 20, "percent_of_heat": 4.0}, {"branch": 1, "at": "q = (1/5, 1/5, 1/5)", "equivalent_wavevectors": 8, "frequency_cm-1": 18, "speed_km_per_s": 1.6, "lifetime_ps": 21, "percent_of_heat": 3.8}, {"branch": 3, "at": "q = (1/5, 0, 1/5)", "equivalent_wavevectors": 4, "frequency_cm-1": 29, "speed_km_per_s": 2.8, "lifetime_ps": 12, "percent_of_heat": 3.4}, {"branch": 1, "at": "q = (0, 1/5, 1/5)", "equivalent_wavevectors": 4, "frequency_cm-1": 15, "speed_km_per_s": 1.5, "lifetime_ps": 37, "percent_of_heat": 3.1}, {"branch": 3, "at": "q = (0, 0, 1/5)", "equivalent_wavevectors": 2, "frequency_cm-1": 22, "speed_km_per_s": 2.6, "lifetime_ps": 19, "percent_of_heat": 3.1}, {"branch": 2, "at": "q = (1/5, 1/5, 1/5)", "equivalent_wavevectors": 8, "frequency_cm-1": 26, "speed_km_per_s": 2.2, "lifetime_ps": 7.4, "percent_of_heat": 2.4}], "heat_capacity_weighted_anharmonic_linewidth_percent_of_frequency": 5.7, "cubic_forces_at_classical_thermal_displacements_percent_of_harmonic": 28, "four_phonon_percent_of_heat_carrying_phonons_scattering": 9, "tunnelling_percent_of_conductivity": 21}, "structure": {"cell": {"a": 12.099, "b": 8.896, "c": 8.831}, "sites": [["Ba", "8d", 0.1773, 0.0098, 0.1138], ["Bi", "4c", 0.4855, 0.25, 0.9625], ["Fe", "4c", 0.4048, 0.25, 0.3265], ["S", "4c", 0.0043, 0.25, 0.9651], ["S", "4c", 0.2243, 0.25, 0.3819], ["S", "4c", 0.2857, 0.25, 0.8695], ["S", "8d", 0.0549, 0.5466, 0.6809]], "relaxed_in": "r²SCAN+rVV10", "starting_structure": "a measured one from the Crystallography Open Database"}, "ground_state": {"method": "r²SCAN+rVV10", "program": "dft", "energy_above_hull_meV_per_atom": 0, "magnetic_order": "antiferromagnetic"}, "notes_on_the_results": {"notes": ["The force constants were fitted to the forces in 20 randomly displaced supercells, without the long-range forces of Born charges, which couldn't be calculated.", "The forces are those of the antiferromagnetic state that was calculated, at 0 K. Its spins then have less symmetry than the crystal, so the fit averages the force constants over their domains, and misses the harmonic forces by 2.1%. Heat that the spins carry is left out, and so is their scattering of phonons. That scattering would lower the lattice's part, above all where the spins are disordered. In our test at 300 K, MnF₂, MnO and MnTe, and NiO and Fe₂O₃ with a U, came out at 0.7 to 1.4 times their measured conductivities, but Cr₂O₃ at 3.4 times.", "The conductivity would be 8% higher without four-phonon scattering, and unchanged in the relaxation-time approximation.", "Our own correction for the longest sound waves, which phono3py's mesh samples poorly, gives 14% of the conductivity.", "The grains' walls are taken to scatter every phonon. The conductivity in grains includes 0.17 W/(m K) of tunnelling, which was calculated again with the walls' scattering added to the modes' widths. The values by axis within one grain include tunnelling.", "Tunnelling isn't calculated again for the mean values without four-phonon scattering and with one isotope of each element, but is held at 0.17 W/(m K).", "By the fitted force constants, the lowest optical mode at Γ is 42 cm⁻¹, moving the atoms mostly along b, with 80% of its kinetic energy on Bi and 10% on S; and the lowest mode of the waves that double the cell, at q = (1/2, 0, 0), is 27 cm⁻¹, moving the atoms mostly along c, with 37% of its kinetic energy on Ba, 35% on Bi and 21% on S. Under 40 cm⁻¹ the fit can be off by tens of cm⁻¹, and can hide a weak instability. A mode can be low because its atoms are heavy, so these shares needn't show which atom is held most loosely.", "At 600 K its phonons are strongly damped. Heat then also shifts their frequencies, which is left out, and can change the value by a third or more.", "A separate calculation of its harmonic spectrum, by frozen waves, found no imaginary mode at its own wavevectors."]}, "run_times": {"this_property": ["Drawing of randomly displaced supercells: 7 s on 4 vCPUs (AMD EPYC).", "r²SCAN+rVV10 single point, 9 runs (360 atoms, spin-polarised): from 2.4 min (1 k-point) to 9.0 min (2 k-points) on 32 vCPUs, summing to 38 min.", "r²SCAN+rVV10 single point, 15 runs (spin-polarised): from 80 s (216 atoms, 1 k-point) to 4.5 min (216 atoms, 4 k-points) on 16 vCPUs (AMD EPYC), summing to 42 min.", "PBEsol+U single point, 2 runs (72 atoms, spin-polarised): 32 s (9 k-points) and 2.0 min (32 k-points) on 16 vCPUs (AMD EPYC).", "PBEsol+U relaxation (72 atoms, 9 k-points, spin-polarised, 8 steps): 72 s on 16 vCPUs (AMD EPYC).", "PBEsol+U single point with band energies, 3 runs (72 atoms, 32 k-points, spin-polarised): from 2.2 min (bands at 10 k-points) to 4.1 min (bands at 37 k-points) on 16 vCPUs (AMD EPYC), summing to 9.3 min.", "PBEsol+U DFPT permittivity and Born charges with their ground state, out of memory (72 atoms, 18 k-points, spin-polarised): 53 s on 16 vCPUs (AMD EPYC).", "phono3py and FourPhonon, phonon Boltzmann transport with three-phonon scattering and randomly sampled four-phonon processes, after a fit of force constants to given forces (36 atoms, 125 three-phonon q-points): 5.8 min on 16 vCPUs (AMD EPYC).", "Together these used 37 vCPU-hours."]}}